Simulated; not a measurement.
{"material": "amorphous TiO₂", "defect": "Cl in place of O", "method": "These results are calculated by density functional theory, in the hybrid HSE06 unless a key names another functional. The film is modelled by 6 periodic cells, with no surface, which were chosen from 8 for a low energy and a wide gap. First the learned potential PET-MAD-S 1.6 quenched them from the melt at about 50 K/ps, with springs to keep hot anions from pairing. r²SCAN then aged each by keeping whichever of over 100 local disturbances lowered it, and r²SCAN+rVV10 relaxed it to zero stress. Plain r²SCAN then relaxed its atoms once more. Each site is a random O atom of a cell. The film only relaxes about the defect, and isn't melted or annealed with it, so an impurity that was there during growth may be bonded otherwise. Our plane-wave PAW DFT code relaxed each charge at fixed volume and spin, first in r²SCAN (500 eV) from distorted starts and from the neighbouring charges' structures, and then in HSE06 (450 eV) from the best of those, at Γ. Spin–orbit coupling and zero-point motion are left out. Charged cells have Kumagai and Oba's correction, and vertical levels that of Gake et al., both in our own code, with the film's dielectric constants from perturbation theory in r²SCAN, at Γ in one to three of its cells.", "known_error": "In our tests, mostly on vacancies, H and main-group guests in oxides and nitrides, a site's thermodynamic level in HSE06 moved by 0.05 eV in VASP at the same structures (root mean square), by 0.2 in a cell four times as large, and by 0.2 with 60% more starts, which moved a mean of six sites by 0.1. Most hardly moved, and a few by 1 eV or more. Those starts moved HSE06's vertical levels by 0.4 eV, and formation energies in both HSE06 and r²SCAN by 0.2, apart from two sites in Si₃N₄. Where we compared them, HSE06's gaps of such cells lay from about 1.5 eV under measured ones (SiO₂ and AlN) to about 1 over (Nb₂O₅), so whether a level near an edge is in a real film's gap isn't settled.", "check_against_measurements": "In HSE06, eleven vertical levels in amorphous oxides were 0.9 eV from measured absorption, photoemission and detrapping energies (root mean square), which misses our bar of 0.6, though an absorption also has the attraction that these leave out. The error in a change was 1.2 eV, against 2.1 for predicting none. HSE06's thermodynamic levels in two silicate glasses failed against redox potentials in melts: under 80% of pairs were in order, and changes were worse than predicting none. A melt compensates each charge and these cells don't, and the errors follow the defect's charge, by about 1 eV for each unit.", "definitions": "A level is the Fermi level at which two relaxed charges are equal in energy, whatever barrier lies between them. A vertical level keeps the atoms of its first charge, and has no attraction between electron and hole. Each method's edges are its own highest filled and lowest empty levels of the same cell with nothing added. They can be tail states, and they and the film's own traps can lie on the miscoordinated atoms that a fast quench leaves. U is the level at which a charge gains an electron less that at which it loses one. It is given only at sites where every carrier is on or beside the defect, so its mean needn't be the difference of the mean levels. A carrier counts as spread if under about half of it lies in a sphere of 15 atoms' volume. So small a cell can't hold a shallow, hydrogen-like state. A state with no unpaired electron is spin-restricted. Each method has its own state of each charge, which is the lowest that it found, except that one with a spread carrier has to be 0.7 eV lower to count, and one with a carrier trapped elsewhere 0.5 eV. Charges that weren't tried can be lower, as the film itself can trap further carriers. A bond is any contact within 0.45 Å of the covalent radii's sum that no third atom bridges at over 80°. Formation energies have the Fermi level at the method's own valence edge, and exchange atoms with Cl₂ molecules and O₂ molecules. They leave out what the glass itself gained, where undoing the defect shows a gain. An atom's spin or share is that in its Voronoi cell.", "charges_tried": ["+1", "0", "−1"], "site": "4 of 6", "place_angstrom": [7.68, 5.84, 3.73], "bonds_of_the_O_that_was_there_in_r2scan": "Ti at 1.92, Ti at 1.92, Ti at 2.09 Å", "the_host_cells_atoms_by_number_of_bonds_in_r2scan": {"O": {"2": 16, "3": 46, "4": 10}, "Ti": {"4": 2, "5": 7, "6": 22, "7": 5}}, "structure_before_relaxing_made_from_the_r2scan_host": {"lattice_angstrom": [[10.589, 0.21, 0.247], [0.209, 10.843, 0.093], [0.248, 0.098, 10.787]], "positions_angstrom": {"O1": [4.36, 4.48, 0.69], "O2": [4.4, 3.55, 3.91], "O3": [6.6, 5.68, 9.8], "O4": [8.26, 1.69, 6.59], "O5": [0.23, 1.23, 9.55], "O6": [7.53, 3.65, 0.26], "O7": [5.27, 7.75, 9.95], "O8": [6.3, 8.4, 4.4], "O9": [2.71, 1.0, 9.96], "O10": [9.65, 1.86, 1.42], "O11": [5.15, 6.38, 3.42], "O12": [9.17, 4.1, 5.79], "O13": [9.73, 1.47, 4.36], "O14": [2.16, 7.64, 7.29], "O15": [6.7, 1.44, 4.33], "O16": [5.92, 8.26, 1.43], "O17": [1.65, 4.91, 0.65], "O18": [1.21, 3.0, 5.16], "O19": [9.97, 8.36, 7.82], "O20": [5.02, 11.01, 8.32], "O21": [1.53, 2.36, 2.55], "O22": [9.52, 4.67, 0.93], "O23": [6.15, 6.33, 6.13], "O24": [5.36, 10.74, 5.59], "O25": [3.48, 8.51, 4.7], "O26": [8.58, 3.46, 3.26], "O27": [1.55, 10.95, 1.4], "O28": [8.72, 2.81, 9.04], "O29": [8.7, 8.13, 2.75], "O30": [2.65, 4.91, 3.05], "O31": [4.94, 8.17, 7.07], "O32": [1.84, 6.01, 9.26], "O33": [10.25, 10.26, 3.14], "O34": [4.23, 5.68, 8.46], "O35": [10.91, 2.48, 7.53], "O36": [5.1, 2.55, 6.89], "O37": [10.17, 9.68, 0.49], "O38": [9.34, 7.13, 9.93], "O39": [0.26, 6.91, 0.8], "O40": [6.67, 3.71, 5.25], "O41": [6.74, 1.2, 0.63], "O42": [2.88, 9.31, 10.65], "O43": [2.73, 1.71, 7.47], "O44": [11.11, 8.79, 5.41], "O45": [5.82, 2.89, 9.52], "O46": [7.45, 5.16, 7.65], "O47": [3.3, 1.69, 4.91], "O48": [8.9, 10.67, 8.82], "O49": [8.42, 9.99, 5.31], "O50": [7.3, 6.3, 1.31], "O51": [4.2, 1.84, 1.37], "O52": [4.95, 10.31, 0.23], "O53": [2.67, 10.22, 6.71], "O54": [0.58, 3.67, 9.79], "O55": [10.02, 5.3, 8.28], "O56": [1.89, 4.13, 7.5], "O57": [6.98, 10.3, 2.7], "O58": [10.8, 6.26, 3.55], "O59": [3.26, 3.32, 9.47], "O60": [0.97, 5.72, 5.89], "O61": [1.43, 8.18, 2.59], "O62": [10.82, 11.07, 6.74], "O63": [1.62, 10.93, 4.31], "O64": [6.15, 3.85, 2.23], "O65": [8.93, 6.74, 6.02], "O66": [0.88, 9.55, 8.85], "O67": [3.35, 6.85, 1.35], "O68": [7.35, 7.69, 8.48], "O69": [3.64, 5.91, 5.79], "O70": [7.95, 9.17, 10.67], "O71": [3.68, 9.83, 2.31], "Ti72": [6.67, 10.25, 0.93], "Ti73": [4.72, 7.19, 5.14], "Ti74": [4.5, 4.93, 2.55], "Ti75": [3.33, 4.97, 10.17], "Ti76": [9.33, 1.34, 7.91], "Ti77": [10.54, 7.0, 5.12], "Ti78": [0.19, 1.1, 2.45], "Ti79": [3.29, 0.39, 0.86], "Ti80": [7.06, 7.41, 10.6], "Ti81": [7.59, 5.26, 5.56], "Ti82": [10.26, 8.7, 2.05], "Ti83": [9.67, 3.01, 10.75], "Ti84": [5.87, 6.61, 8.03], "Ti85": [2.47, 3.14, 3.86], "Ti86": [4.48, 9.92, 6.96], "Ti87": [1.69, 1.22, 5.97], "Ti88": [2.62, 5.83, 7.33], "Ti89": [1.63, 6.22, 1.99], "Ti90": [8.24, 2.57, 4.84], "Ti91": [4.11, 8.37, 0.59], "Ti92": [1.15, 9.03, 7.07], "Ti93": [7.24, 4.03, 9.18], "Ti94": [2.43, 9.41, 3.56], "Ti95": [5.74, 2.72, 0.76], "Ti96": [8.95, 6.79, 8.0], "Ti97": [1.48, 10.5, 10.35], "Ti98": [6.82, 10.24, 4.49], "Ti99": [10.8, 4.31, 6.84], "Ti100": [9.6, 9.2, 9.55], "Ti101": [10.9, 5.87, 10.48], "Ti102": [1.59, 2.42, 8.87], "Ti103": [5.2, 2.29, 5.07], "Ti104": [4.44, 1.93, 8.4], "Ti105": [7.01, 7.44, 2.92], "Ti106": [10.11, 10.49, 5.02], "Ti107": [7.96, 4.62, 2.05], "Cl108": [7.68, 5.84, 3.73]}}, "gap_in_hse06_ev": 4.23, "gap_in_r2scan_ev": 2.96, "levels": [{"charges": "+1/0", "above_valence_edge_in_hse06_ev": 3.35, "below_conduction_edge_in_hse06_ev": 0.89, "above_valence_edge_in_r2scan_ev": 2.83, "notes_on_hse06": ["Here a carrier lies mainly on the film's atoms beyond the defect's first neighbours at charge 0, in a trap that the film has anyway or that the defect made."]}, {"charges": "0/−1", "above_valence_edge_in_hse06_ev": 3.77, "below_conduction_edge_in_hse06_ev": 0.46, "above_valence_edge_in_r2scan_ev": 2.93, "notes_on_hse06": ["Here a carrier lies mainly on the film's atoms beyond the defect's first neighbours at charge 0 and −1, in a trap that the film has anyway or that the defect made."]}], "states_in_hse06": [{"charge": "+1", "unpaired_electrons": 0, "lowest_of_the_charges_tried_at_fermi_levels": "below 3.35 eV", "formation_energy_in_hse06_ev": -0.59, "formation_energy_in_r2scan_ev": 0.24, "correction_included_in_hse06_ev": 0.14, "bonds_of_the_added_Cl": "Ti at 2.40, Ti at 2.42, Ti at 2.46, Ti at 2.92 Å", "unpaired_electrons_tried_in_either_method": [0], "starts": {"HSE06": 1, "r²SCAN": 6}, "largest_force_ev_per_angstrom": 0.038, "relaxed_positions_of_atoms_that_moved_over_0.15_angstrom": {"O3": [6.64, 5.57, 9.91], "O6": [7.53, 3.46, 0.32], "O23": [6.12, 6.31, 6.33], "O29": [8.67, 8.23, 2.53], "O41": [6.68, 1.13, 0.82], "O46": [7.7, 4.89, 7.8], "O55": [10.16, 5.34, 8.4], "O57": [6.87, 9.98, 2.71], "O65": [8.96, 6.63, 6.25], "O68": [7.31, 7.52, 8.52], "Ti81": [7.54, 5.12, 6.04], "Ti84": [5.59, 6.91, 8.12], "Ti93": [7.21, 3.94, 9.32], "Ti96": [9.0, 6.75, 8.14], "Ti105": [6.88, 7.85, 2.83], "Ti107": [7.92, 4.57, 1.88], "Cl108": [8.06, 6.01, 3.87]}}, {"charge": "0", "unpaired_electrons": 1, "carriers": "some trapped elsewhere in the film", "lowest_of_the_charges_tried_at_fermi_levels": "above 3.35 eV and below 3.77 eV", "formation_energy_in_hse06_ev": 2.75, "formation_energy_in_r2scan_ev": 3.07, "bonds_of_the_added_Cl": "Ti at 2.41, Ti at 2.43, Ti at 2.48, Ti at 2.86 Å", "atoms_with_most_spin": [{"atom": "Ti87", "spin": 0.86, "from_the_added_atom_angstrom": 6.6, "bonds": "O at 2.02, O at 2.08, O at 2.11, O at 2.12, O at 2.12, O at 2.19, O at 2.26 Å"}], "other_minima": [{"uncorrected_energy_over_this_in_hse06_ev": 0.54, "unpaired_electrons": 1, "carriers": "on or beside the defect"}, {"uncorrected_energy_over_this_in_hse06_ev": 0.65, "unpaired_electrons": 1, "carriers": "on or beside the defect"}], "unpaired_electrons_tried_in_either_method": [1], "starts": {"HSE06": 3, "r²SCAN": 10}, "largest_force_ev_per_angstrom": 0.024, "relaxed_positions_of_atoms_that_moved_over_0.15_angstrom": {"O2": [4.45, 3.74, 3.94], "O3": [6.69, 5.57, 9.91], "O6": [7.55, 3.44, 0.33], "O18": [1.32, 3.14, 5.19], "O23": [6.13, 6.3, 6.35], "O29": [8.66, 8.24, 2.52], "O38": [9.24, 7.18, 10.06], "O41": [6.64, 1.14, 0.83], "O46": [7.75, 4.89, 7.8], "O47": [3.45, 1.77, 4.8], "O55": [10.19, 5.4, 8.48], "O57": [6.83, 10.0, 2.73], "O58": [10.93, 6.33, 3.61], "O65": [8.95, 6.66, 6.27], "O68": [7.3, 7.53, 8.52], "Ti81": [7.57, 5.18, 6.05], "Ti84": [5.6, 6.92, 8.15], "Ti93": [7.24, 3.95, 9.32], "Ti96": [9.01, 6.75, 8.17], "Ti105": [6.87, 7.85, 2.85], "Ti107": [7.93, 4.56, 1.87], "Cl108": [8.11, 6.03, 3.86]}}, {"charge": "−1", "unpaired_electrons": 2, "carriers": "some trapped elsewhere in the film", "lowest_of_the_charges_tried_at_fermi_levels": "above 3.77 eV", "formation_energy_in_hse06_ev": 6.53, "formation_energy_in_r2scan_ev": 6.0, "correction_included_in_hse06_ev": -0.06, "bonds_of_the_added_Cl": "Ti at 2.41, Ti at 2.44, Ti at 2.50, Ti at 2.82 Å", "atoms_with_most_spin": [{"atom": "Ti87", "spin": 0.86, "from_the_added_atom_angstrom": 6.6, "bonds": "O at 2.01, O at 2.09, O at 2.10, O at 2.11, O at 2.12, O at 2.18, O at 2.27 Å"}, {"atom": "Ti80", "spin": 0.82, "from_the_added_atom_angstrom": 4.4, "bonds": "O at 1.97, O at 2.06, O at 2.06, O at 2.09, O at 2.16, O at 2.16, O at 2.23 Å"}], "other_minima": [{"uncorrected_energy_over_this_in_hse06_ev": 0.69, "unpaired_electrons": 0}], "unpaired_electrons_tried_in_either_method": [0, 2], "starts": {"HSE06": 2, "r²SCAN": 15}, "largest_force_ev_per_angstrom": 0.016, "relaxed_positions_of_atoms_that_moved_over_0.15_angstrom": {"O2": [4.46, 3.72, 3.99], "O3": [6.54, 5.52, 9.79], "O6": [7.51, 3.49, 0.3], "O18": [1.33, 3.14, 5.2], "O23": [6.13, 6.26, 6.37], "O29": [8.67, 8.2, 2.48], "O41": [6.66, 1.13, 0.86], "O45": [5.78, 2.75, 9.62], "O46": [7.79, 4.86, 7.79], "O47": [3.44, 1.75, 4.81], "O50": [7.17, 6.25, 1.47], "O55": [10.21, 5.4, 8.45], "O57": [6.89, 9.98, 2.73], "O58": [10.95, 6.32, 3.6], "O65": [8.97, 6.65, 6.27], "O68": [7.33, 7.51, 8.52], "Ti81": [7.59, 5.16, 6.06], "Ti84": [5.6, 6.86, 8.2], "Ti93": [7.18, 3.94, 9.29], "Ti96": [9.04, 6.77, 8.17], "Ti105": [6.87, 7.81, 2.82], "Ti107": [7.9, 4.57, 1.87], "Cl108": [8.15, 6.02, 3.89]}}]}